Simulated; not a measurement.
{"subject": "Diffusion of one Y adatom on Ni(100)", "series": ["Adatoms on Ni(100), in which the adatom changes", "Y adatoms on metals' fcc (100) faces, in which the substrate's metal changes"], "substrate": "The cell has Ni₈₀ and one adatom, in 10.05 × 10.05 Å at 90°, and is 23.0 Å high. It was cut from the fcc crystal (a = 3.554 Å in RPBE), with close-packed rows along x, and its lowest 32 atoms are held. In RPBE the slab's moments of over 0.3 μB are all parallel. The clean slab was relaxed in each semilocal method, also from one random shake, which found nothing lower by over 0.02 eV. No other reconstruction was tried, whatever the real face does.", "method": {"RPBE": "Plane-wave PAW in the DFT code, with a cutoff of 420 eV (the middle of a smooth one), 3 × 3 k-points centred on Γ, Gaussian smearing of 0.15 eV extrapolated to zero, and a dipole correction. Spin is collinear, with a free moment. Each site and saddle is converged to 0.03 eV/Å on DFT's own forces, and each saddle's DFT curvature along its path is negative or nearly zero, unless a doubt says otherwise. Forces had an SCF tolerance of 1e-6 eV an atom, which is looser than the default. Each energy had the default, and the program's search for lower electronic states. In a magnetic slab that search keeps the order of the slab's moments.", "r²SCAN+rVV10": "Converged in the same way at its own lattice constant (-2.5%), with a cutoff of 510 eV. Its points began at RPBE's, and it had no search of its own for other sites or paths.", "search": "The learned potential PET-OMat-S v1.0.0, corrected to this case's 12 RPBE points, proposed the structures. From 5 unlike places it found 1 site and traced 1 path between sites, and 3 exchanges with one surface atom, of which DFT followed the lowest if it came within about 0.6 eV of the hops. Every energy here is DFT's, but which sites a saddle joins, and the stability of each point in other directions, rest on that corrected potential. An exchange that DFT didn't follow can still end far below the adatom's lowest site.", "left_out": "The energies have no zero-point or thermal part, and no spin–orbit coupling. The cell is neutral, and the surface has no defects but those named."}, "known_errors": ["Against 87 measured barriers on flat faces, mostly of metals, r²SCAN+rVV10's median error is 26% (0.08 eV), more often too high than too low, which misses our mark of 20%. Between cases that share an adatom or a substrate and differ by over 0.1 eV, it has the right order in 169 of 186 pairs, with a mean error of 47% of the mean difference. The measurements have errors too, and those of different laboratories sometimes differ severalfold. On the 67 that all three have, the median errors are 25% in r²SCAN+rVV10, 26% in PBEsol and 19% in RPBE.", "Against 26 measured adsorption energies of metal atoms, nearly all on metals, r²SCAN+rVV10's median error is 26% (0.53 eV; always guessing the measured median gives 15%), and it binds too strongly in 21. That misses our mark of 10%.", "A harder search from other starts, begun on another potential, was made for 24 random cases of this sort. It changed none of 31 barriers by over 0.03 eV, and 2 more had a value in only one of the searches. Rearranged structures are only met by chance, and it met one over 0.1 eV below the usual search's lowest in 1 of those cases. In one its lowest site was 1.6 eV (20%) higher.", "In 15 random cases on flat metals, two more layers with a finer k-mesh and more vacuum changed barriers by a mean of 0.01 eV (2% of their mean size) and at most 0.03 eV, and adsorption energies by a mean of 0.04 eV (1% or less of their mean size) and at most 0.14 eV. In 1 case the larger cell gave no barrier. In one more the two cells' lowest sites were unlike structures, 2.8 eV apart.", "In 11 random cases on flat metals, a wider cell changed barriers by a mean of 0.01 eV (3% of their mean size) and at most 0.07 eV, and adsorption energies by a mean of 0.04 eV (1% of their mean size) and at most 0.11 eV. In one more the two cells' lowest sites were unlike structures, 1.1 eV apart."], "meanings": "An adsorption energy is from the clean slab and the free atom, and is negative where the atom binds. A barrier for hopping is the highest saddle on the lowest route that was found from the adatom's lowest site to a copy of it, less that site's energy. A structure counts as rearranged, and not as a site, if an atom of the slab has left its place, or if the adatom lies over 2 Å below where it would touch the slab from above (by covalent radii).", "energies_eV": {"barrier for hopping, in the easiest direction": {"RPBE": 0.26, "r²SCAN+rVV10": 0.231}, "adsorption energy": {"RPBE": -5.118, "r²SCAN+rVV10": -5.96}}, "rates_per_second": {"about": "At 25, 100, 250 and 400 °C, for crossing one copy of that saddle from the site that its barrier counts from, by transition-state theory with no tunnelling or recrossing. Every method takes RPBE's prefactors, which treat the adatom alone, on a held slab, as a quantum harmonic oscillator. The prefactors haven't been checked against measurements, and an error of 0.1 eV in a barrier changes a rate 49-fold at 25 °C and 5.6-fold at 400 °C.", "hopping, in the easiest direction": {"prefactor": "1.5e12, 1.5e12, 1.5e12, 1.5e12 (from vibrations of 1.9, 1.9 and 5.1 THz at the site, and 2.2 and 5.3 THz across the saddle)", "RPBE": "6.1e7, 4.7e8, 4.8e9, 1.7e10", "r²SCAN+rVV10": "1.9e8, 1.2e9, 9.0e9, 2.8e10"}}, "routes_in_RPBE": {"barrier for hopping, in the easiest direction": "Routes of this height span the whole plane. On the corrected potential one of them has 1 move, of 2.5 Å, and advances by (2.5, 0.0) Å."}, "sites_and_saddles_in_RPBE": {"lowest site": {"place": "a fourfold hollow", "nearest_neighbours_A": "3 Ni at 2.62, 1 Ni at 2.63", "height_over_the_clean_slab's_outermost_atom_A": 1.91, "most_displaced_atom_of_the_slab": "Ni, by 0.03 Å", "adatom's_Bader_charge_e": 1.32, "adatom's_Hirshfeld_moment_muB_along_the_top_layer's": -0.24, "change_in_the_work_function_eV": -1.39, "atoms_around_the_adatom_A": "Y 0.00 0.00 0.00; Ni 1.26 1.26 -1.92; Ni 1.26 -1.27 -1.91; Ni -1.28 1.26 -1.91; Ni -1.27 -1.27 -1.91; Ni -0.01 -0.01 -3.62"}, "saddle of the hop": {"energy_over_the_lowest_site_eV": 0.26, "place": "a bridge", "nearest_neighbours_A": "1 Ni at 2.41, 1 Ni at 2.42", "height_over_the_clean_slab's_outermost_atom_A": 1.93, "most_displaced_atom_of_the_slab": "Ni, by 0.12 Å", "adatom's_Bader_charge_e": 1.32, "adatom's_Hirshfeld_moment_muB_along_the_top_layer's": -0.23, "change_in_the_work_function_eV": -1.37, "adatom's_rough_share_of_the_motion_along_the_path": 0.98, "atoms_around_the_adatom_A": "Y 0.00 0.00 0.00; Ni -1.32 0.00 -2.02; Ni 1.32 0.00 -2.03; Ni 1.25 2.47 -1.88; Ni -1.25 2.47 -1.88; Ni 1.25 -2.47 -1.88; Ni -1.25 -2.47 -1.88; Ni 0.00 1.28 -3.67; Ni 0.00 -1.29 -3.67"}}, "clean_surface": {"work_function_eV": {"RPBE": 4.72, "r²SCAN+rVV10": 5.06}, "top_layer's_d_band_centre_from_the_Fermi_level_eV": {"RPBE": {"Ni": -1.35}}, "largest_Hirshfeld_moment_of_an_atom_muB": {"RPBE": 0.75, "r²SCAN+rVV10": 0.79}}, "free_atom": {"moment_muB": {"RPBE": 1.0, "r²SCAN+rVV10": 1.0}}, "run_times": ["r²SCAN+rVV10 relaxation of a bulk metal in the DFT code (1 atoms): 9 s on 8 vCPUs (AMD EPYC).", "r²SCAN+rVV10 relaxation of a clean slab (80 atoms): 512 s on 16 vCPUs (AMD EPYC).", "RPBE relaxation of a bulk metal in the DFT code (1 atoms): 8 s on 8 vCPUs (AMD EPYC).", "RPBE relaxation of a clean slab, 2 runs (80 atoms): 27 to 224 s each on 16 vCPUs (AMD EPYC).", "search for sites and paths on the learned potential PET-OMat-S v1.0.0 (81 atoms): 75 s on 8 vCPUs (Intel Xeon).", "RPBE single points that steer the search in the DFT code, 2 runs (81 atoms): 22 to 27 s each on one H100.", "search for sites and paths on the learned potential PET-OMat-S v1.0.0, corrected to the DFT points so far, 2 runs (81 atoms): 139 to 241 s each on 8 vCPUs (AMD EPYC, Intel Xeon).", "RPBE points that settle a minimum, and its search for lower states, in the DFT code (81 atoms): 59 s on one H100.", "RPBE points that settle a saddle, and its search for lower states, in the DFT code (81 atoms): 48 s on one H100.", "RPBE single point of a clean slab, with the search for lower states, in the DFT code (80 atoms): 217 s on 16 vCPUs (AMD EPYC).", "RPBE states of a free atom in the DFT code (1 atoms): 20 s on 8 vCPUs (AMD EPYC).", "RPBE single points for the adatom's vibrations in the DFT code, 2 runs (81 atoms): 29 to 30 s each on one H100.", "r²SCAN+rVV10 single point of a clean slab, with the search for lower states, in the DFT code (80 atoms): 424 s on 16 vCPUs (AMD EPYC).", "r²SCAN+rVV10 states of a free atom in the DFT code (1 atoms): 197 s on 8 vCPUs (Intel Xeon).", "r²SCAN+rVV10 points that settle a minimum, and its search for lower states, in the DFT code (81 atoms): 88 s on one H100.", "r²SCAN+rVV10 points that settle a saddle, and its search for lower states, in the DFT code (81 atoms): 64 s on one H100."]}